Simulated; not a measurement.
{"formula": "SrCuGaF6", "space_group": "C2", "property": "elastic stiffness", "method": {"name": "r²SCAN, from the stresses under strains of about 1% with the atoms relaxed, at 0 K", "program": "dft", "known_error": "In our tests of r²SCAN on semiconductors and insulators without moments, the bulk modulus was typically 6% from the measured one (167 crystals), and the shear modulus 4%, mostly too high (57)."}, "notes": ["The constants are the independent ones, in Voigt's notation, with x along a and y in the plane of a and b.", "The first three moduli are a polycrystal's, as Hill's means of Reuss's and Voigt's bounds, and they give the sound speeds and the Debye temperature. The hydrostatic bulk modulus is a single crystal's, in the limit of zero pressure. The minimum conductivity is Cahill's estimate of what vibrations alone would carry in the same solid fully disordered, at high temperature, and isn't the crystal's.", "An elastically stable crystal can still have unstable vibrations.", "The remaining notes are on the crystal's structure and ground state.", "r²SCAN puts Cu's and Ag's filled d levels too high, so such a compound's gap is typically 1 to 2 eV too narrow, and can close."], "caution": "Some of these results are doubtful; see the notes after them.", "structure": {"cell": {"a": 5.4, "b": 9.529, "c": 5.029, "beta": 92.37}, "sites": [["Sr", "2a", 0, 0, 0], ["Cu", "2b", 0, 0.3343, 0.5], ["Ga", "2b", 0, 0.673, 0.5], ["F", "4c", 0.1687, 0.5364, 0.3066], ["F", "4c", 0.1676, 0.8202, 0.3128], ["F", "4c", 0.24, 0.1802, 0.2406]], "relaxed_in": "r²SCAN", "starting_structure": "a calculated one from the Alexandria database"}, "values": {"bulk_modulus_GPa": 58.1, "shear_modulus_GPa": 16.9, "young_modulus_GPa": 46.3, "poisson_ratio": 0.37, "elastically_stable": true, "elastic_constants_GPa": {"C11": 115, "C12": 56.8, "C13": 54.2, "C22": 70.0, "C23": 39.8, "C33": 70.1, "C44": 30.3, "C55": 28.7, "C66": 10.1, "C15": -4.6, "C25": 11.9, "C35": -4.3, "C46": 10.1}, "density_g_per_cm3": 4.3, "hydrostatic_bulk_modulus_GPa": 54.3, "bulk_modulus_bounds_GPa": [54.3, 61.9], "shear_modulus_bounds_GPa": [13.1, 20.8], "universal_anisotropy_index": 3.1, "bulk_over_shear_modulus": 3.43, "young_moduli_along_x_y_z_GPa": [55.4, 30.4, 38.7], "linear_compressibilities_along_x_y_z_per_TPa": [-0.67, 10.4, 8.66], "longitudinal_sound_speed_km_per_s": 4.33, "transverse_sound_speed_km_per_s": 1.98, "mean_sound_speed_km_per_s": 2.23, "debye_temperature_K": 274, "minimum_lattice_thermal_conductivity_W_per_m_K": 0.78}, "ground_state": {"method": "r²SCAN", "program": "dft", "energy_above_hull_meV_per_atom": 119, "magnetic_order": "none"}, "notes_on_the_results": {"notes": ["The crystal is so anisotropic that its polycrystal's shear modulus, and what follows from that, is only a rough guide.", "The constants are rough, as the different strains' results disagree by up to 7 GPa."]}, "run_times": {"this_property": ["r²SCAN relaxation in a fixed cell for the elastic constants, 9 runs (9 atoms, 135 k-points): from 9 s (1 step) to 38 s (7 steps) on 16 vCPUs (Intel Xeon), summing to 3.1 min."]}}